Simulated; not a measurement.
{"material": "amorphous Na₃₄Al₃₁Si₂₀Mg₁₅ oxide", "nominal_atomic_percent": {"Al": 14.19, "Mg": 6.86, "Na": 15.56, "O": 54.23, "Si": 9.15}, "how_its_cells_were_made": "The learned potential PET-MAD-S 1.6 cooled 6 melts of about 101 atoms (starting temperature 3900 to 4200 K) at 85 to 92 K/ps, with its pressure corrected to DFT's, to 45% of their starting temperature, and then to 300 K in a few ps. VASP, in r²SCAN+rVV10 without spin, then relaxed each glass's atoms and volume at 0 K. Springs kept the hot anions from pairing. So fast a quench leaves more disorder than a real glass has, and the composition may really crystallise or unmix.", "cell": "Number 6 of 6. One cell's values scatter about the glass's.", "atoms_in_the_cell": {"Al": 15, "Mg": 7, "Na": 15, "O": 55, "Si": 9}, "structure": {"method": "A learned potential's quench, last relaxed in r²SCAN+rVV10 by our DFT code.", "cubic_cell_side_angstrom": 11.152, "positions_angstrom": {"Al": [[10.41, 4.02, 1.71], [9.69, 10.55, 6.09], [8.4, 6.91, 8.41], [5.78, 8.59, 7.4], [0.57, 1.72, 3.19], [7.76, 8.13, 5.49], [10.35, 4.39, 7.33], [7.56, 3.44, 2.71], [6.95, 1.38, 4.96], [5.55, 1.38, 2.24], [1.94, 5.33, 6.13], [3.53, 0.63, 0.16], [9.3, 2.32, 5.3], [5.9, 2.14, 10.64], [0.2, 0.6, 0.34]], "Mg": [[5.76, 9.79, 4.22], [9.29, 9.94, 9.38], [3.1, 10.78, 3.2], [0.56, 4.23, 4.17], [4.21, 7.2, 10.1], [3.4, 4.09, 9.11], [8.07, 11.04, 0.55]], "Na": [[10.04, 10.0, 3.2], [10.63, 7.22, 6.04], [7.37, 0.21, 7.64], [8.87, 3.13, 10.53], [3.02, 2.48, 5.84], [4.59, 4.71, 3.93], [3.56, 0.41, 8.13], [7.56, 7.89, 10.8], [7.68, 4.92, 6.27], [3.31, 7.89, 4.67], [5.83, 5.33, 1.33], [2.3, 9.17, 10.59], [10.97, 6.53, 9.72], [0.06, 1.35, 8.18], [2.85, 3.4, 1.25]], "O": [[0.28, 4.86, 6.05], [9.9, 10.93, 10.93], [8.0, 9.82, 2.01], [6.33, 1.71, 8.98], [1.85, 0.76, 6.79], [7.44, 5.97, 9.58], [9.27, 9.0, 5.48], [7.84, 2.81, 4.35], [8.53, 0.68, 5.45], [2.58, 10.01, 4.92], [4.52, 10.54, 10.53], [5.42, 10.27, 8.08], [6.93, 8.25, 3.87], [10.75, 2.48, 4.43], [5.67, 8.28, 9.4], [4.36, 7.64, 6.94], [1.87, 7.12, 6.3], [6.23, 7.87, 1.44], [4.81, 5.36, 9.87], [6.47, 9.42, 5.96], [5.82, 3.1, 2.53], [2.95, 5.37, 7.6], [9.65, 10.87, 7.77], [0.05, 2.17, 10.69], [1.87, 0.14, 11.06], [2.02, 4.1, 10.44], [0.0, 10.86, 5.17], [6.59, 1.18, 0.8], [7.26, 10.24, 10.07], [4.09, 2.72, 7.87], [0.06, 3.82, 8.73], [6.66, 3.75, 10.68], [9.56, 5.87, 7.71], [3.91, 0.82, 1.89], [6.1, 1.97, 6.35], [6.32, 4.13, 8.01], [10.21, 5.24, 3.05], [4.16, 2.19, 10.77], [0.78, 3.29, 2.33], [7.26, 7.44, 7.15], [3.7, 7.91, 0.64], [0.11, 0.48, 2.09], [9.28, 8.04, 9.37], [4.39, 6.56, 2.84], [8.93, 3.08, 1.69], [8.63, 6.51, 4.87], [5.98, 0.55, 3.78], [10.69, 4.65, 0.07], [2.5, 4.48, 4.75], [2.61, 7.62, 9.0], [4.37, 9.24, 2.92], [1.97, 1.13, 4.11], [9.27, 3.16, 6.78], [7.52, 5.18, 2.88], [8.78, 7.34, 2.27]], "Si": [[6.32, 4.85, 9.52], [5.72, 9.92, 9.64], [0.5, 3.68, 10.29], [1.58, 0.05, 5.39], [7.49, 8.36, 2.38], [2.97, 7.07, 7.54], [5.68, 2.6, 7.78], [8.8, 6.06, 3.33], [4.58, 7.89, 1.98]]}}, "density": {"method": "The volume that VASP's r²SCAN+rVV10 gave after the learned potential's quench.", "known_error": "It was 4% from the measured density (root mean square) in 45 oxide glasses and dense films.", "g_per_cm3": 2.46}, "thermal_conductivity": {"method": "Calculated by the harmonic theory of Allen and Feldman, in r²SCAN+rVV10 without spin, by our plane-wave PAW DFT code. That relaxed the cell's atoms again at its volume, to 0.003 eV/Å, and found its force constants by perturbation theory, at 500 eV and Γ. They were interpolated to 4×4×4 wavevectors, with the long-ranged forces of the Born charges. A mode's diffusivity sums its couplings to the others by the heat flux, and we gave that sum's delta function a Gaussian's standard deviation of 1.2 meV, which is four spacings of the lower half of the modes. The modes have Bose–Einstein statistics, and the structure is frozen at every temperature. Anharmonicity, the long free paths of sound waves, any electrons' heat and a film's interfaces are left out.", "known_error": "It usually reads low, and it failed its check on films. For about 55 bulk oxide glasses at room temperature, it gave a median 0.8 of the measured value, and 0.65 to 1.1 for eight in ten. About a quarter of those were measured as diffusivities, which we multiplied by our own heat capacities. For 19 oxide and nitride films the median was 0.8 too, but that range was 0.5 to 1.6, and it predicted the changes between one laboratory's films no better than assuming none. In–Zn and In–Ga–Zn oxides read 0.45 to 0.75, and no oxide of Hf or Zr could be checked. Other temperatures are nearly unchecked, and the cold values can be much lower still, as Si₃N₄'s was at 100 K.", "at_300_k_w_per_m_k": 0.907, "along_x_y_and_z_at_300_k_w_per_m_k": [0.897, 0.849, 0.974], "by_temperature_w_per_m_k": {"100 K": 0.46, "150 K": 0.643, "200 K": 0.765, "250 K": 0.848, "300 K": 0.907, "400 K": 0.982, "500 K": 1.03, "600 K": 1.05}}, "dielectric_response": {"method": "Perturbation theory in r²SCAN+rVV10 by our DFT code, on a shifted 2×2×2 mesh, with the ions' part from the harmonic modes at Γ. One soft mode can dominate that part in a cell.", "known_error": "These weren't themselves checked against measurements. In 356 oxide cells both constants were a median 2% above those of a method in VASP, whose static constant erred by about 25% against measured oxides. That one was 1.6 to 1.8 times too high for five of nine films with much La or Zr, and only 0.4 to 0.6 of the four highest measured constants, those of Nb₂O₅, SrTa₂O₆, LaLuO₃ and a bismuth borate.", "electronic_dielectric_constant": 2.34, "static_dielectric_constant": 6.08, "mean_born_charges_e": {"Al": 2.47, "Mg": 1.88, "Na": 1.06, "O": -1.66, "Si": 2.81}}, "run_times": ["r²SCAN+rVV10 relaxation, perturbation theory with a field and Allen–Feldman sums in our DFT code (101 atoms): 459 s on 16 vCPUs (AMD EPYC)."]}